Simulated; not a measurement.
{"material": "amorphous TiO₂ on monolayer WSe₂", "family": "amorphous insulators on monolayer channels", "design": {"channel": "WSe2", "host": "Ti", "guest": null, "share": 0.5, "nitrogen": 0}, "what": "one periodic stack of amorphous TiO₂ and monolayer WSe₂, with two interfaces", "formula": "Ti41W12H8O86Se24", "method": "A stack is periodic, with one perfect trigonal prismatic sheet of 12 formula units between the two faces of a film of the insulator. The film was melted and quenched alone by the learned potential PET-MAD, with every mass set to 25 u, and four hydrogens on each face, which extra anions balance (two H₂O in an oxide). Restraints kept it within 21 Å, the anions apart, and each hydrogen on an anion near its face. That potential, with D3's dispersion, laid the sheet on the film and set the stack's height. Then r²SCAN+rVV10 relaxed its atoms for up to about eight steps at Γ, and r²SCAN at one other k-point lined up the sheet and the film's middle by the potentials at their atoms. The insulator's edges are medians over 6 cells of the glass alone, which PET-MAD quenched and r²SCAN relaxed. They are from PBE0 with 1/ε∞ of exact exchange, in one snapshot of PET-MAD's zero-point and 300 K vibrations. The sheet is cut from the 2H crystal, as r²SCAN+rVV10 relaxes that. Its edges are the free sheet's in HSE06, each moved as spin–orbit coupling moves r²SCAN's. The code is our DFT code, but for the crystal, the spin–orbit shifts and the glass's ε∞, which are VASP's.", "check_against_measurements": {"summary": "This method failed its check, against 20 barriers for holes by photoemission on MoS₂ and WS₂ of one or more layers. A change of insulator was 1.31 eV off (root mean square), where 0.5 was allowed and predicting no change gives 1.28. The values were 1.0 eV off, and the worst, one each of TiO₂ and ZnO, 2.5 eV. Three changes of channel on silica were 0.95 eV off, against 0.57. Six conduction edges by internal photoemission were from 0.4 eV too low to 1.4 eV too high. These figures are from before hydrogen was tethered to the anions in the melt. The channel's gap, which the barrier for electrons subtracts, is unchecked, as are the density, the permittivity and the bonds.", "properties": {}}, "caveats": ["The barriers rest on the dipoles of the film's faces, which the potential and the assumed amount of hydrogen set, and the standard errors leave that out. The potential feels no long-range field, and nothing keeps a film unpolarised. So a stack's barriers are for the film's middle, between faces whose own can differ by 2 eV. An insulator that is grown on a sheet may meet it quite differently, and its screening of the sheet's gap isn't included.", "A stack has a gap if r²SCAN gives it over 0.3 eV at its one k-point. The others are averaged in, and the mean is unsound if they are the majority.", "By our own rule, a cell is partly crystallised if its cations' strongest Bragg peak is over half a perfect crystal's. Glassy ones have 0.15 to 0.4 of it, and some lie between.", "The hybrid's gaps of these glasses can miss those of real films by about 2 eV either way. Silica's is 9.9 eV against a measured 8.9 (Afanas'ev and Stesmans, 2000).", "The quick quench leaves defects in some films, such as molecules of water, or silicon with under four anions."], "this_stack": {"electron_barrier_ev": -0.482, "hole_barrier_ev": 3.379, "r2scan_gap_at_one_k_point_ev": 0.933}, "mean_of_all_stacks": {"electron_barrier_ev": -0.404, "hole_barrier_ev": 3.302, "percent_with_a_gap": 100.0}, "partly_crystallised": false, "strongest_bragg_peak_of_the_cations": 0.262, "closest_pair_across_without_hydrogen": {"atoms": "Se–O", "angstrom": 2.86}, "hydrogens_on_no_anion": 0, "oxygens_with_two_or_more_hydrogens": 1, "quench_ps": 14.7, "structure_from_learned_potential": {"lattice_angstrom": [[11.424, 0.0, 0.0], [-5.712, 9.894, 0.0], [0.0, 0.0, 24.779]], "sites_fractional": [["W", 0.1515, 0.6489, 0.0672], ["Se", 0.8185, 0.3159, 0.9998], ["Se", 0.8183, 0.3151, 0.135], ["W", 0.3188, 0.9833, 0.0661], ["Se", 0.9833, 0.6466, 0.0014], ["Se", 0.9852, 0.6494, 0.1345], ["W", 0.1513, 0.1492, 0.0664], ["Se", 0.8193, 0.8161, 0.9995], ["Se", 0.818, 0.8155, 0.1336], ["W", 0.3183, 0.4817, 0.0665], ["Se", 0.9849, 0.1494, 0.9993], ["Se", 0.9849, 0.1487, 0.134], ["W", 0.4851, 0.8158, 0.0665], ["Se", 0.1513, 0.4822, 0.9999], ["Se", 0.1515, 0.4816, 0.1336], ["W", 0.4853, 0.3154, 0.0666], ["Se", 0.1511, 0.9825, 0.9998], ["Se", 0.1523, 0.983, 0.1336], ["W", 0.6523, 0.6485, 0.0662], ["Se", 0.3184, 0.3155, 0.9993], ["Se", 0.318, 0.3152, 0.1333], ["W", 0.8187, 0.983, 0.0666], ["Se", 0.4849, 0.6485, 0.9996], ["Se", 0.4862, 0.6487, 0.1327], ["W", 0.6524, 0.1498, 0.0671], ["Se", 0.3176, 0.815, 0.9995], ["Se", 0.319, 0.8175, 0.1329], ["W", 0.8174, 0.4806, 0.0678], ["Se", 0.4862, 0.1496, 0.9994], ["Se", 0.4847, 0.1489, 0.1337], ["W", 0.9851, 0.8158, 0.067], ["Se", 0.6525, 0.4817, 0.9995], ["Se", 0.6508, 0.4822, 0.134], ["W", 0.984, 0.3149, 0.067], ["Se", 0.6519, 0.9832, 0.9999], ["Se", 0.6514, 0.9818, 0.1338], ["O", 0.0089, 0.9508, 0.8234], ["Ti", 0.2318, 0.0308, 0.4543], ["O", 0.3378, 0.9448, 0.7128], ["O", 0.7694, 0.1645, 0.5502], ["O", 0.0302, 0.6648, 0.4915], ["O", 0.2108, 0.6001, 0.6473], ["O", 0.6926, 0.5689, 0.7188], ["O", 0.9829, 0.9987, 0.6297], ["Ti", 0.6555, 0.4001, 0.6823], ["Ti", 0.2196, 0.4394, 0.6792], ["O", 0.2724, 0.9297, 0.819], ["Ti", 0.0063, 0.9852, 0.5584], ["Ti", 0.3814, 0.8874, 0.7804], ["O", 0.5275, 0.8314, 0.3633], ["O", 0.5251, 0.2594, 0.7207], ["Ti", 0.6167, 0.4039, 0.5585], ["O", 0.0511, 0.9447, 0.4725], ["O", 0.3451, 0.68, 0.2267], ["O", 0.4244, 0.5708, 0.6865], ["O", 0.7268, 0.3123, 0.6146], ["Ti", 0.7541, 0.8246, 0.3325], ["O", 0.9298, 0.0727, 0.7328], ["O", 0.0234, 0.3432, 0.5743], ["O", 0.7334, 0.2128, 0.293], ["Ti", 0.3708, 0.8758, 0.3848], ["Ti", 0.4436, 0.7424, 0.2894], ["O", 0.4643, 0.4169, 0.2444], ["Ti", 0.966, 0.5475, 0.4371], ["O", 0.6184, 0.825, 0.8894], ["O", 0.3992, 0.7709, 0.8331], ["O", 0.8403, 0.9615, 0.5396], ["O", 0.0624, 0.4431, 0.2993], ["O", 0.9253, 0.8381, 0.7192], ["O", 0.5, 0.0396, 0.359], ["O", 0.1195, 0.513, 0.8196], ["O", 0.2697, 0.106, 0.6312], ["O", 0.4129, 0.3777, 0.3607], ["Ti", 0.0724, 0.0898, 0.6876], ["O", 0.3523, 0.5491, 0.3114], ["Ti", 0.0556, 0.3419, 0.441], ["O", 0.7737, 0.9842, 0.8113], ["Ti", 0.8703, 0.3581, 0.5516], ["Ti", 0.1695, 0.3304, 0.5582], ["O", 0.8202, 0.7226, 0.4947], ["O", 0.7162, 0.0918, 0.6747], ["Ti", 0.2944, 0.6047, 0.7934], ["Ti", 0.6617, 0.6703, 0.5395], ["Ti", 0.8687, 0.9075, 0.7764], ["O", 0.2078, 0.3912, 0.4876], ["Ti", 0.4969, 0.5044, 0.3067], ["O", 0.2336, 0.4342, 0.755], ["O", 0.5674, 0.9744, 0.7771], ["O", 0.9406, 0.3899, 0.4783], ["O", 0.5956, 0.7088, 0.2902], ["O", 0.4899, 0.2062, 0.2657], ["Ti", 0.8695, 0.0855, 0.3992], ["O", 0.9819, 0.6934, 0.7901], ["O", 0.9649, 0.5372, 0.59], ["O", 0.7731, 0.4387, 0.5195], ["Ti", 0.7589, 0.0828, 0.7476], ["O", 0.9197, 0.2592, 0.3771], ["O", 0.5904, 0.7084, 0.5994], ["O", 0.8602, 0.767, 0.3063], ["Ti", 0.833, 0.5942, 0.3301], ["O", 0.5344, 0.9209, 0.2627], ["O", 0.7036, 0.751, 0.4016], ["Ti", 0.2867, 0.7939, 0.662], ["O", 0.446, 0.8087, 0.6523], ["O", 0.2863, 0.7282, 0.3343], ["O", 0.9351, 0.6915, 0.3982], ["Ti", 0.5932, 0.822, 0.8166], ["O", 0.8521, 0.4892, 0.6963], ["Ti", 0.3619, 0.0758, 0.5794], ["O", 0.1459, 0.2613, 0.6636], ["O", 0.8699, 0.5029, 0.2798], ["O", 0.8461, 0.2481, 0.7719], ["O", 0.4788, 0.6255, 0.7933], ["O", 0.6678, 0.8196, 0.7344], ["O", 0.484, 0.0958, 0.6334], ["O", 0.9847, 0.1667, 0.4567], ["O", 0.0597, 0.2475, 0.8286], ["Ti", 0.8774, 0.3678, 0.3198], ["O", 0.7732, 0.0028, 0.328], ["Ti", 0.71, 0.9896, 0.5145], ["O", 0.022, 0.8314, 0.5714], ["O", 0.4336, 0.5764, 0.4285], ["O", 0.6118, 0.7913, 0.4987], ["Ti", 0.5404, 0.7507, 0.4293], ["O", 0.2875, 0.7167, 0.7437], ["Ti", 0.3617, 0.1156, 0.6956], ["O", 0.4856, 0.2301, 0.5452], ["Ti", 0.9112, 0.6731, 0.7239], ["O", 0.302, 0.4575, 0.6027], ["O", 0.5485, 0.9644, 0.5542], ["O", 0.9228, 0.956, 0.3857], ["Ti", 0.1974, 0.5289, 0.344], ["O", 0.8396, 0.4488, 0.3774], ["O", 0.6575, 0.5211, 0.3302], ["O", 0.4059, 0.8262, 0.4528], ["O", 0.7343, 0.7396, 0.813], ["Ti", 0.5752, 0.6405, 0.7299], ["O", 0.0699, 0.7062, 0.6833], ["O", 0.2984, 0.2107, 0.4447], ["Ti", 0.903, 0.8144, 0.432], ["O", 0.2142, 0.0983, 0.73], ["Ti", 0.3328, 0.3801, 0.4217], ["O", 0.2879, 0.869, 0.5949], ["O", 0.1453, 0.1578, 0.5498], ["O", 0.04, 0.4056, 0.7014], ["O", 0.1876, 0.3758, 0.3848], ["O", 0.0709, 0.7916, 0.8976], ["O", 0.3118, 0.9857, 0.509], ["Ti", 0.6279, 0.0348, 0.3152], ["O", 0.2505, 0.9333, 0.4008], ["Ti", 0.9226, 0.6634, 0.5488], ["O", 0.1096, 0.545, 0.4082], ["Ti", 0.0905, 0.8489, 0.8288], ["O", 0.5492, 0.4986, 0.5203], ["O", 0.3503, 0.6883, 0.5501], ["Ti", 0.3764, 0.8459, 0.5294], ["O", 0.5557, 0.403, 0.63], ["Ti", 0.0409, 0.3555, 0.7814], ["Ti", 0.4201, 0.6549, 0.614], ["Ti", 0.0159, 0.5321, 0.66], ["O", 0.7554, 0.6084, 0.5842], ["Ti", 0.6523, 0.1241, 0.6146], ["O", 0.7157, 0.016, 0.4419], ["H", 0.4558, 0.178, 0.3019], ["H", 0.2776, 0.5856, 0.2254], ["H", 0.4721, 0.3339, 0.247], ["H", 0.5849, 0.2326, 0.2688], ["H", 0.7509, 0.7083, 0.8466], ["H", 0.0466, 0.1574, 0.8272], ["H", 0.1269, 0.7557, 0.9099], ["H", 0.7118, 0.8793, 0.8999]]}, "structure_after_r2scan": {"lattice_angstrom": [[11.424, 0.0, 0.0], [-5.712, 9.894, 0.0], [0.0, 0.0, 24.779]], "sites_fractional": [["W", 0.1867, 0.648, 0.0672], ["Se", 0.851, 0.3136, 0.9997], ["Se", 0.8516, 0.3132, 0.1351], ["W", 0.352, 0.9816, 0.066], ["Se", 0.0185, 0.6444, 0.001], ["Se", 0.0191, 0.6475, 0.1347], ["W", 0.184, 0.1468, 0.0664], ["Se", 0.8518, 0.8133, 0.9994], ["Se", 0.8522, 0.8134, 0.1345], ["W", 0.3525, 0.4803, 0.0668], ["Se", 0.0171, 0.1465, 0.9991], ["Se", 0.0182, 0.1467, 0.1345], ["W", 0.5185, 0.8135, 0.0669], ["Se", 0.1849, 0.4802, 0.9997], ["Se", 0.184, 0.4785, 0.1333], ["W", 0.5183, 0.3139, 0.0669], ["Se", 0.1848, 0.9809, 0.9993], ["Se", 0.1855, 0.981, 0.134], ["W", 0.6852, 0.6467, 0.0671], ["Se", 0.3517, 0.3137, 0.9992], ["Se", 0.3501, 0.3123, 0.1336], ["W", 0.8521, 0.9802, 0.0672], ["Se", 0.5188, 0.6468, 0.9996], ["Se", 0.5192, 0.6472, 0.1344], ["W", 0.685, 0.1478, 0.0674], ["Se", 0.3527, 0.814, 0.9989], ["Se", 0.3528, 0.8174, 0.1335], ["W", 0.8508, 0.4794, 0.0677], ["Se", 0.5195, 0.1482, 0.9992], ["Se", 0.5174, 0.147, 0.1342], ["W", 0.0187, 0.8137, 0.0669], ["Se", 0.6855, 0.4804, 0.9998], ["Se", 0.6842, 0.4798, 0.1351], ["W", 0.0169, 0.3123, 0.0668], ["Se", 0.6859, 0.9819, 0.0006], ["Se", 0.6851, 0.98, 0.1347], ["O", 0.9889, 0.9578, 0.8222], ["Ti", 0.228, 0.0294, 0.4534], ["O", 0.3247, 0.9473, 0.7101], ["O", 0.7677, 0.1597, 0.5459], ["O", 0.0291, 0.6665, 0.4904], ["O", 0.1962, 0.6014, 0.6476], ["O", 0.6712, 0.5711, 0.7242], ["O", 0.977, 0.9991, 0.6291], ["Ti", 0.6378, 0.4092, 0.6902], ["Ti", 0.2025, 0.4407, 0.6794], ["O", 0.2493, 0.9352, 0.8168], ["Ti", 0.0034, 0.9855, 0.5575], ["Ti", 0.3597, 0.892, 0.7803], ["O", 0.5229, 0.8287, 0.3627], ["O", 0.5012, 0.2595, 0.7237], ["Ti", 0.6219, 0.4075, 0.5576], ["O", 0.0479, 0.9432, 0.4729], ["O", 0.3433, 0.6678, 0.2275], ["O", 0.4093, 0.5704, 0.6883], ["O", 0.7316, 0.3094, 0.6075], ["Ti", 0.7521, 0.821, 0.3307], ["O", 0.9062, 0.0716, 0.7331], ["O", 0.0172, 0.3428, 0.5747], ["O", 0.7332, 0.2109, 0.294], ["Ti", 0.3676, 0.8751, 0.3837], ["Ti", 0.4412, 0.7416, 0.2874], ["O", 0.46, 0.4146, 0.2467], ["Ti", 0.962, 0.5438, 0.4371], ["O", 0.5935, 0.8329, 0.8895], ["O", 0.3737, 0.7771, 0.8333], ["O", 0.8358, 0.956, 0.5381], ["O", 0.0626, 0.4436, 0.2995], ["O", 0.9, 0.8384, 0.7191], ["O", 0.4992, 0.0391, 0.3599], ["O", 0.0933, 0.5143, 0.8186], ["O", 0.2764, 0.1204, 0.6263], ["O", 0.4142, 0.3768, 0.3622], ["Ti", 0.0486, 0.0877, 0.6893], ["O", 0.3553, 0.5521, 0.3159], ["Ti", 0.0515, 0.3378, 0.4397], ["O", 0.7522, 0.9878, 0.8111], ["Ti", 0.8659, 0.3544, 0.5506], ["Ti", 0.1647, 0.3322, 0.5577], ["O", 0.8155, 0.7205, 0.4943], ["O", 0.7081, 0.0901, 0.6729], ["Ti", 0.2701, 0.6097, 0.7954], ["Ti", 0.6583, 0.6704, 0.5402], ["Ti", 0.8455, 0.9079, 0.7779], ["O", 0.2031, 0.3919, 0.4881], ["Ti", 0.4962, 0.5054, 0.3077], ["O", 0.2149, 0.4424, 0.7554], ["O", 0.5465, 0.9794, 0.7773], ["O", 0.9368, 0.3865, 0.4767], ["O", 0.5947, 0.7081, 0.2895], ["O", 0.4849, 0.2041, 0.2688], ["Ti", 0.8678, 0.0818, 0.3977], ["O", 0.9659, 0.6978, 0.7893], ["O", 0.9604, 0.539, 0.5892], ["O", 0.7759, 0.4463, 0.5168], ["Ti", 0.7384, 0.0847, 0.7477], ["O", 0.9194, 0.2569, 0.3766], ["O", 0.5817, 0.7037, 0.6003], ["O", 0.8631, 0.7678, 0.3056], ["Ti", 0.8335, 0.5952, 0.3294], ["O", 0.5314, 0.9201, 0.2625], ["O", 0.7021, 0.7532, 0.4011], ["Ti", 0.2788, 0.7958, 0.6612], ["O", 0.4368, 0.8069, 0.6535], ["O", 0.283, 0.729, 0.3333], ["O", 0.9317, 0.6902, 0.3981], ["Ti", 0.5697, 0.8283, 0.8179], ["O", 0.8322, 0.4924, 0.6952], ["Ti", 0.3676, 0.0812, 0.5776], ["O", 0.13, 0.2619, 0.6666], ["O", 0.8663, 0.5, 0.2794], ["O", 0.8256, 0.2512, 0.7706], ["O", 0.4547, 0.6316, 0.7961], ["O", 0.6435, 0.8218, 0.7361], ["O", 0.4856, 0.0995, 0.633], ["O", 0.9815, 0.1627, 0.456], ["O", 0.0405, 0.2474, 0.8254], ["Ti", 0.8773, 0.3679, 0.319], ["O", 0.7703, 0.9987, 0.3276], ["Ti", 0.7059, 0.9858, 0.5125], ["O", 0.0203, 0.8327, 0.571], ["O", 0.4319, 0.5765, 0.4291], ["O", 0.6053, 0.7881, 0.4991], ["Ti", 0.5383, 0.7514, 0.4283], ["O", 0.2669, 0.7204, 0.7436], ["Ti", 0.3469, 0.1178, 0.6934], ["O", 0.4932, 0.2329, 0.5431], ["Ti", 0.8979, 0.6794, 0.7232], ["O", 0.292, 0.4572, 0.6047], ["O", 0.5436, 0.9626, 0.5528], ["O", 0.9244, 0.9552, 0.3849], ["Ti", 0.1965, 0.5308, 0.3444], ["O", 0.8387, 0.4476, 0.3772], ["O", 0.6591, 0.5253, 0.3319], ["O", 0.4033, 0.8261, 0.452], ["O", 0.7098, 0.7428, 0.8154], ["Ti", 0.5535, 0.6431, 0.7345], ["O", 0.0527, 0.7092, 0.6829], ["O", 0.2935, 0.2092, 0.4455], ["Ti", 0.8995, 0.8134, 0.4314], ["O", 0.1925, 0.0907, 0.7258], ["Ti", 0.3325, 0.3806, 0.4216], ["O", 0.2864, 0.873, 0.5939], ["O", 0.1382, 0.1597, 0.5494], ["O", 0.0205, 0.4059, 0.7006], ["O", 0.1867, 0.3755, 0.3851], ["O", 0.0385, 0.7957, 0.8967], ["O", 0.3108, 0.9875, 0.5077], ["Ti", 0.6252, 0.0328, 0.3153], ["O", 0.2457, 0.9321, 0.3997], ["Ti", 0.9208, 0.6651, 0.5472], ["O", 0.1077, 0.5446, 0.4085], ["Ti", 0.0687, 0.8536, 0.8294], ["O", 0.5479, 0.4983, 0.5208], ["O", 0.3434, 0.6873, 0.5508], ["Ti", 0.3704, 0.8441, 0.5282], ["O", 0.5589, 0.4027, 0.6301], ["Ti", 0.0209, 0.3575, 0.7803], ["Ti", 0.4126, 0.6535, 0.6147], ["Ti", 0.0006, 0.5352, 0.6599], ["O", 0.7539, 0.6103, 0.5842], ["Ti", 0.6493, 0.1215, 0.6115], ["O", 0.7118, 0.0089, 0.4398], ["H", 0.4592, 0.182, 0.3063], ["H", 0.2779, 0.5747, 0.2191], ["H", 0.4641, 0.3291, 0.2496], ["H", 0.5809, 0.2342, 0.2685], ["H", 0.7224, 0.7095, 0.8493], ["H", 0.0348, 0.1603, 0.8283], ["H", 0.072, 0.7454, 0.9168], ["H", 0.6824, 0.8864, 0.9055]]}, "definitions": "The barrier for holes is the channel's valence edge less the insulator's, and that for electrons is the insulator's conduction edge less the channel's. By our own rule, the glass's valence edge passes over one filled level for every 20 anions, which in oxides usually puts it 0.2 to 0.7 eV under the highest, and with nitrogen can put it further. Its conduction edge passes over up to as many empty levels that are spread over fewer than ten atoms.", "run_times": ["r²SCAN and HSE06 on the channel in our DFT code, 2 runs (3 to 12 atoms): 24 to 45 s each on 16 vCPUs (AMD EPYC, Intel Xeon).", "melt, quench and vibrations of the glass with PET-MAD, 6 runs (105 atoms): 1,273 to 3,228 s each on 4 vCPUs (AMD EPYC, Intel Xeon).", "r²SCAN relaxation of the glass in our DFT code, 6 runs (105 atoms): 143 to 1,404 s each on 16 vCPUs (AMD EPYC, Intel Xeon).", "levels of the glass in our DFT code, once with HSE06 and twice with dielectric-dependent PBE0, 6 runs (105 atoms): 282 to 732 s each on 16 vCPUs (AMD EPYC).", "melt and quench of the film with PET-MAD, 16 runs (135 atoms): 877 to 2,241 s each on 4 vCPUs (AMD EPYC, Intel Xeon).", "relaxation of the sheet on the film with PET-MAD and D3, 16 runs (171 atoms): 391 to 597 s each on 4 vCPUs (AMD EPYC, Intel Xeon).", "r²SCAN+rVV10 relaxation of the stack in our DFT code, 16 runs (171 atoms): 78 to 307 s each on 16 vCPUs (AMD EPYC, Intel Xeon)."]}